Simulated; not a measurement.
{"formula": "Mg2Co2AgZn5", "space_group": "P4/mbm", "property": "vacancy", "of": {"defect": "Zn vacancy", "site": ["Zn", "2c", 0, 0.5, 0.5], "ends_as": "Co on Zn's site beside a vacancy of Co", "charge": 0}, "method": {"name": "r²SCAN supercell, relaxed in a fixed cell", "program": "dft", "known_error": "In 25 pure metals the vacancy's energy was 0.3 eV from the measured one on average and up to 1.1 eV off; no alloy or metallic compound was checked, and of magnetic compounds only two oxides, whose O vacancies were 0.3 and 0.9 eV too high."}, "notes": ["It is in an antiferromagnetic supercell of 120 atoms that repeats every 12.0 Å.", "An element's sites are numbered in the order in which the structure lists them.", "The remaining notes are on the crystal's structure and ground state.", "r²SCAN puts the magnetic metals Cr, Fe and Co too low in energy beside many of their compounds, so one that has been made can seem unstable, most of all where that element is among its competing phases.", "r²SCAN can give a metal moments that are too large, or that the real one lacks, and can choose the wrong order."], "caution": "The crystal's structure or ground state is in some doubt; see the notes after the results.", "values": {"formation_energy_with_its_atom_put_in_its_element_eV": -0.13, "the_same_with_no_atom_moved_eV": 1.44, "element_as": "hcp Zn (space group P6_3/mmc)", "change_of_net_moment_muB": 1.3}, "structure": {"cell": {"a": 8.658, "c": 3.988}, "sites": [["Mg", "4g", 0.1831, 0.6831, 0], ["Co", "4g", 0.3939, 0.8939, 0], ["Ag", "2a", 0, 0, 0], ["Zn", "2c", 0, 0.5, 0.5], ["Zn", "8j", 0.0705, 0.2116, 0.5]], "relaxed_in": "r²SCAN", "starting_structure": "a calculated one from the Alexandria database"}, "ground_state": {"method": "r²SCAN", "program": "dft", "energy_above_hull_meV_per_atom": 140, "magnetic_order": "antiferromagnetic"}, "notes_on_the_results": {"notes": ["Of the sites that DFT relaxed, the cheapest is Zn1. Since its energy is below zero, the perfect crystal would give up some Zn to the element.", "Relaxing moves the nearest atoms: 4 Co by between 2.29 Å inwards and 0.01 Å outwards; 4 Zn by 0.03 Å inwards on average. One Co atom moves into the empty site and leaves its own, so the defect is an antisite beside a vacancy of Co. The distances that shorten by 0.4 Å or more, to under 3.6 Å, are 1 Co–Co from 4.77 to 2.34 Å, 1 Co–Co from 3.99 to 2.38 Å, 2 Co–Zn from 4.25 to 2.55 Å and 2 Co–Mg from 4.76 to 3.05 Å.", "A learned potential (PET-OMat) gave DFT its first guesses. It also pushed the atoms around this vacancy to look for other minima, and the lowest that it reached in that way led DFT to the form that counts. Such a search can miss a still lower one. Also relaxed: another Zn1 from a pushed guess, 0.02 eV higher (its largest move is Co's 2.27 Å and its shortest new contact is Co–Co at 2.35 Å); Zn2, 1.02 eV higher (its largest move is Co's 0.12 Å); another Zn2, 1.02 eV higher (its largest move is Co's 0.13 Å); Zn1 from its first guess, 1.31 eV higher; another Zn1 from its first guess, 1.37 eV higher. Part of that comparison is only on the relaxation's coarser k-points.", "The remaining notes are on the crystal's structure and ground state.", "In its magnetic order, a distortion strains the crystal by up to 0.2%, which is averaged out in the structure that is given."]}, "run_times": {"this_property": ["Choice of a supercell: 2 s on 16 vCPUs (AMD EPYC).", "The learned potential PET-OMat, relaxations of a supercell with a vacancy (119 atoms, 4 defect positions): 92 s on 16 vCPUs (AMD EPYC).", "r²SCAN relaxation in a fixed cell, 7 runs (3×3×3 k-mesh, spin-polarised): from 6.5 min to 17 min (both of those: 119 atoms, 4 steps) on 16 vCPUs, summing to 67 min.", "r²SCAN single point, 6 runs (spin-polarised): from 33 s (40 atoms, 81 k-points) to 16 min (119 atoms, 3×3×3 k-mesh) on 16 vCPUs, summing to 53 min.", "r²SCAN single point, 2 runs (119 atoms, 96 k-points, spin-polarised): 20 to 22 min each on 32 vCPUs (Intel Xeon).", "Together these used 55 vCPU-hours.", "Its runs, timed or not, include those on the perfect crystal, but not any shared ones behind its element's energy."]}}